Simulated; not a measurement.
{"formula": "RbAgHCl3", "space_group": "C2/m", "property": "refractive index and optical absorption", "method": {"name": "r²SCAN+rVV10 by independent particles, moved to HSE06's gap, without excitons, local fields, phonons or spin–orbit coupling", "program": "dft", "known_error": "In our tests on 54 crystals with direct gaps over 1.2 eV, it missed the refractive index measured below the gap by 3% on average, while Abbe numbers were about a quarter too high, and absorption near the edge was often only half the measured."}, "notes": ["The onsets rest on HSE06's gap, which is too narrow in such halides, and leave out excitons, which lower a real edge and so take back part of that error. In our tests on five, that gap lay from 1.5 eV under the measured edge of absorption to 0.3 above it.", "The remaining notes are on the crystal's structure and ground state.", "r²SCAN+rVV10 puts Cu's and Ag's filled d levels too high, so such a compound's gap is typically 1 to 2 eV too narrow, and can close."], "values": {"refractive_index_at_long_wavelengths": 1.71, "electronic_permittivity": 2.94, "refractive_index_at_589_nm": 1.74, "refractive_index_at_589_nm_by_polarisation": {"at 6° from a": 1.72, "along b": 1.73, "nearly perpendicular to the ab plane": 1.79}, "birefringence_at_long_wavelengths": 0.064, "birefringence_at_589_nm": 0.07, "abbe_number": 33, "onset_of_direct_absorption_at_1_per_μm_eV": 4.58, "onset_above_band_gap_eV": 0.27, "onset_of_direct_absorption_at_10_per_μm_eV": 4.87, "direct_absorption_at_589_nm_per_μm": 0, "efficiency_of_an_ideal_solar_cell_0.5_μm_thick_by_direct_absorption_percent": 0.0}, "structure": {"cell": {"a": 11.515, "b": 7.235, "c": 7.954, "beta": 112.67}, "sites": [["Rb", "4i", 0.1975, 0, 0.673], ["Ag", "4g", 0, 0.2126, 0], ["H", "4i", 0.3993, 0, 0.2289], ["Cl", "4i", 0.2762, 0, 0.1449], ["Cl", "8j", 0.0538, 0.2509, 0.3131]], "relaxed_in": "r²SCAN+rVV10", "starting_structure": "a calculated one from the Alexandria database"}, "ground_state": {"method": "r²SCAN+rVV10", "program": "dft", "energy_above_hull_meV_per_atom": 89, "magnetic_order": "none"}, "notes_on_the_results": {"notes": ["Every transition is moved up by 0.94 eV, which makes the least direct gap 4.54 eV, as in HSE06. The band gap in HSE06 is 4.31 eV, and without phonons nothing is absorbed between the two.", "The transition across r²SCAN+rVV10's least direct gap, at Γ, is weak: its Kane energy 2|p|²/m is 0.77 eV, as a mean over polarisations. That is summed over the 2 transitions within about 0.03 eV of the lowest. The first transition at that point whose mean Kane energy is 1 eV or more lies 1.15 eV higher.", "Some polarisation reaches 1 per μm at 4.54 eV, and at 5.34 eV all of them do, a spread of 0.79 eV. The first polarisation lies along b and the last at 7° from c, 90° apart.", "Up to 12 eV, the mean ε₂, smoothed by 0.1 eV, has 6 peaks, of which the lowest in energy and the most prominent are 1.0 at 5.0 eV, 4.0 at 7.2 eV, 2.4 at 8.9 eV and 2.6 at 9.9 eV."]}, "run_times": {"this_property": ["HSE06 single point with band energies (12 atoms, 18 k-points, bands at 3 k-points): 26 s on 16 vCPUs (Intel Xeon).", "r²SCAN+rVV10 single point with independent-particle optics (12 atoms, 60 k-points, 106 bands, k·p interpolation between the k-points): 41 s on 4 vCPUs (Intel Xeon).", "r²SCAN+rVV10 single point with independent-particle optics (12 atoms, 60 k-points, 1 k-point for the optics, 29 empty bands): 30 s on 4 vCPUs (Intel Xeon).", "Together these used 12 vCPU-minutes."]}}